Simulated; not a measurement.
{"formula": "Ba2LaGaSe5", "space_group": "Cmc2_1", "property": "band gap", "method": {"name": "HSE06, without phonons or spin–orbit coupling, but for the values that name the coupling", "program": "dft", "known_error": "In our tests on 150 semiconductors to which it gave 1 to 4 eV, HSE06 missed the measured gap by 0.3 eV on average, and was up to about 1 eV too narrow in ionic ones."}, "notes": ["In our tests on 16 gaps under 4 eV, HSE06 with the coupling was 0.2 eV narrower than measured on average, and it can be 1 eV narrower in an ionic crystal."], "caution": "The crystal's structure or ground state is in some doubt; see the notes after the results.", "values": {"band_gap_eV": 1.76, "gap_type": "direct", "valence_top_at": "Γ", "conduction_bottom_at": "Γ", "least_direct_gap_eV": 1.76, "band_gap_with_spin_orbit_eV": 1.67}, "structure": {"cell": {"a": 4.285, "b": 18.932, "c": 13.464}, "sites": [["Ba", "4a", 0, 0.1187, 0], ["Ba", "4a", 0, 0.1244, 0.3495], ["La", "4a", 0, 0.1984, 0.6552], ["Ga", "4a", 0, 0.4457, 0.2691], ["Se", "4a", 0, 0.0321, 0.6712], ["Se", "4a", 0, 0.2987, 0.006], ["Se", "4a", 0, 0.3202, 0.3157], ["Se", "4a", 0, 0.3504, 0.6738], ["Se", "4a", 0, 0.4957, 0.9228]], "relaxed_in": "r²SCAN+rVV10", "starting_structure": "a calculated one from the Alexandria database"}, "ground_state": {"method": "r²SCAN+rVV10", "program": "dft", "energy_above_hull_meV_per_atom": 28, "band_gap_eV": 1.26, "magnetic_order": "none"}, "notes_on_the_results": {"notes": ["The gap with spin–orbit coupling is HSE06's, less the 0.09 eV that the coupling takes from the gap in r²SCAN on this structure.", "The remaining notes are on the crystal's structure and ground state.", "The crystal lies 28 meV per atom above another structure of this formula, one from OQMD in space group Pnma."]}, "run_times": {"this_property": ["HSE06 single point with band energies (18 atoms, 24 k-points, bands at 2 k-points): 39 s on 32 vCPUs (AMD EPYC).", "r²SCAN single point, 2 runs (18 atoms): 21 s (20 k-points) and 53 s (80 k-points) on 4 vCPUs (AMD EPYC).", "r²SCAN single point with band energies (18 atoms, 20 k-points, bands at 54 k-points): 26 s on 16 vCPUs (AMD EPYC).", "r²SCAN single point with band energies (18 atoms, 20 k-points, bands at 5 k-points): 20 s on 4 vCPUs (AMD EPYC).", "r²SCAN+SOC single point with band energies (18 atoms, 20 k-points, with a search for the band edges over many further k-points): 2.7 min on 16 vCPUs (AMD EPYC).", "Together these used 77 vCPU-minutes.", "Of these, the runs added for a study of the band edges with spin–orbit coupling (methods run: r²SCAN, r²SCAN+SOC) used 56 vCPU-minutes.", "A calculation may also rest on runs that weren't added for it."]}}